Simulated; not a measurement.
{"material": "amorphous Al₅₄Y₃₁Si₁₅ oxide", "nominal_atomic_percent": {"Al": 20.97, "O": 61.17, "Si": 5.83, "Y": 12.04}, "how_its_cells_were_made": "The learned potential PET-MAD-S 1.6 cooled 6 melts of about 101 atoms (starting temperature 3400 to 3900 K) at 74 to 86 K/ps, with its pressure corrected to DFT's, to 45% of their starting temperature, and then to 300 K in a few ps. VASP, in r²SCAN+rVV10 without spin, then relaxed each glass's atoms and volume at 0 K. Springs kept the hot anions from pairing. So fast a quench leaves more disorder than a real glass has, and the composition may really crystallise or unmix.", "cell": "Number 1 of 6. One cell's values scatter about the glass's.", "atoms_in_the_cell": {"Al": 20, "O": 60, "Si": 6, "Y": 12}, "structure": {"method": "A learned potential's quench, last relaxed in r²SCAN+rVV10 by our DFT code.", "cubic_cell_side_angstrom": 10.594, "positions_angstrom": {"Al": [[8.1, 2.47, 4.8], [1.93, 5.58, 3.91], [7.11, 3.42, 7.13], [8.32, 10.42, 5.58], [8.89, 8.87, 8.92], [9.68, 10.24, 0.4], [5.87, 6.48, 3.97], [4.34, 7.75, 1.73], [7.35, 7.93, 1.21], [4.22, 4.32, 7.23], [6.67, 6.42, 7.07], [10.18, 4.5, 5.97], [3.21, 8.53, 4.38], [6.58, 9.46, 7.34], [7.76, 2.08, 9.78], [3.85, 4.51, 1.43], [1.08, 8.32, 2.26], [5.35, 1.71, 0.98], [1.22, 3.91, 8.22], [0.5, 10.25, 4.67]], "O": [[7.14, 6.65, 2.74], [2.76, 8.52, 1.49], [8.38, 8.97, 0.03], [7.47, 6.35, 0.2], [2.16, 2.41, 9.0], [8.04, 3.49, 0.2], [5.32, 3.21, 7.94], [0.23, 6.75, 10.58], [7.39, 5.08, 7.94], [1.48, 9.0, 3.83], [9.2, 1.32, 5.83], [1.03, 1.08, 3.78], [2.62, 10.21, 8.49], [0.3, 3.71, 9.82], [5.64, 4.72, 3.83], [3.31, 1.16, 6.45], [9.92, 6.5, 5.73], [6.17, 1.49, 10.04], [8.3, 3.1, 3.14], [6.83, 9.45, 5.61], [0.51, 2.99, 6.87], [5.4, 0.06, 7.47], [1.05, 0.01, 6.34], [5.25, 3.44, 1.39], [8.2, 2.48, 8.16], [5.66, 8.32, 0.73], [3.19, 4.5, 3.13], [4.11, 2.2, 3.81], [7.57, 0.7, 4.15], [6.25, 0.74, 2.05], [6.87, 6.72, 5.38], [10.53, 5.22, 7.71], [10.38, 9.74, 9.26], [9.27, 1.22, 10.17], [8.3, 9.99, 7.64], [4.97, 5.92, 7.26], [9.1, 7.27, 8.22], [1.01, 7.69, 7.66], [3.47, 7.53, 9.2], [0.64, 9.68, 1.15], [9.68, 4.93, 1.58], [3.72, 3.97, 5.58], [2.64, 4.12, 0.33], [2.61, 6.83, 4.91], [9.93, 7.55, 2.35], [2.63, 4.83, 7.8], [6.51, 2.49, 5.68], [4.58, 7.58, 3.5], [9.0, 0.47, 1.93], [3.85, 10.1, 3.78], [3.78, 1.11, 0.54], [4.5, 6.08, 1.13], [6.52, 7.89, 8.09], [1.2, 2.01, 1.09], [9.58, 9.43, 4.87], [8.56, 3.92, 5.8], [7.57, 9.07, 2.66], [0.85, 4.43, 4.69], [3.26, 9.06, 6.15], [1.38, 6.34, 2.39]], "Si": [[2.58, 10.35, 6.9], [1.67, 2.95, 10.47], [10.55, 6.25, 1.5], [10.33, 6.82, 7.28], [4.35, 3.76, 4.1], [7.58, 0.09, 2.63]], "Y": [[5.39, 6.77, 9.73], [3.01, 7.0, 7.15], [7.16, 4.58, 1.92], [1.9, 2.41, 5.22], [8.6, 7.62, 4.2], [9.0, 5.23, 9.64], [10.01, 1.15, 7.89], [4.29, 1.33, 8.81], [1.67, 8.59, 9.81], [2.55, 0.35, 2.17], [9.7, 2.6, 1.53], [5.24, 0.63, 5.15]]}}, "density": {"method": "The volume that VASP's r²SCAN+rVV10 gave after the learned potential's quench.", "known_error": "It was 4% from the measured density (root mean square) in 45 oxide glasses and dense films.", "g_per_cm3": 3.82}, "thermal_conductivity": {"method": "Calculated by the harmonic theory of Allen and Feldman, in r²SCAN+rVV10 without spin, by our plane-wave PAW DFT code. That relaxed the cell's atoms again at its volume, to 0.003 eV/Å, and found its force constants by perturbation theory, at 500 eV and Γ. They were interpolated to 4×4×4 wavevectors, with the long-ranged forces of the Born charges. A mode's diffusivity sums its couplings to the others by the heat flux, and we gave that sum's delta function a Gaussian's standard deviation of 1.4 meV, which is four spacings of the lower half of the modes. The modes have Bose–Einstein statistics, and the structure is frozen at every temperature. Anharmonicity, the long free paths of sound waves, any electrons' heat and a film's interfaces are left out.", "known_error": "It usually reads low, and it failed its check on films. For about 55 bulk oxide glasses at room temperature, it gave a median 0.8 of the measured value, and 0.65 to 1.1 for eight in ten. About a quarter of those were measured as diffusivities, which we multiplied by our own heat capacities. For 19 oxide and nitride films the median was 0.8 too, but that range was 0.5 to 1.6, and it predicted the changes between one laboratory's films no better than assuming none. In–Zn and In–Ga–Zn oxides read 0.45 to 0.75, and no oxide of Hf or Zr could be checked. Other temperatures are nearly unchecked, and the cold values can be much lower still, as Si₃N₄'s was at 100 K.", "at_300_k_w_per_m_k": 0.972, "along_x_y_and_z_at_300_k_w_per_m_k": [0.976, 0.949, 0.99], "by_temperature_w_per_m_k": {"100 K": 0.451, "150 K": 0.651, "200 K": 0.795, "250 K": 0.898, "300 K": 0.972, "400 K": 1.07, "500 K": 1.12, "600 K": 1.15}}, "dielectric_response": {"method": "Perturbation theory in r²SCAN+rVV10 by our DFT code, on a shifted 2×2×2 mesh, with the ions' part from the harmonic modes at Γ. One soft mode can dominate that part in a cell.", "known_error": "These weren't themselves checked against measurements. In 356 oxide cells both constants were a median 2% above those of a method in VASP, whose static constant erred by about 25% against measured oxides. That one was 1.6 to 1.8 times too high for five of nine films with much La or Zr, and only 0.4 to 0.6 of the four highest measured constants, those of Nb₂O₅, SrTa₂O₆, LaLuO₃ and a bismuth borate.", "electronic_dielectric_constant": 3.09, "static_dielectric_constant": 10.0, "mean_born_charges_e": {"Al": 2.74, "O": -1.96, "Si": 3.13, "Y": 3.68}}, "run_times": ["r²SCAN+rVV10 relaxation, perturbation theory with a field and Allen–Feldman sums in our DFT code (98 atoms): 366 s on 16 vCPUs (AMD EPYC)."]}